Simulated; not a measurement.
{"formula": "Cs2PtVS4", "space_group": "Fddd", "property": "electric field gradients and quadrupole couplings", "method": {"name": "r²SCAN+rVV10", "program": "dft", "known_error": "In our tests on 74 crystals, none a known magnet or with a U, 83 quadrupole couplings lay typically 10% from the measured ones, but small ones can be far off, and in four salts with nearly degenerate d orbitals Fe's Mössbauer splittings were mostly 1.6 to 3 times too large."}, "notes": ["The gradients are for atoms at rest. Vzz is the tensor's principal value of largest size. A coupling is the size of eQVzz/h, for the isotope's tabulated quadrupole moment Q (Stone, IAEA, INDC(NDS)-0833, 2021).", "Spin–orbit coupling is left out, which can move the gradients at and beside Pt. In our tests it moved some heavy elements' by next to nothing, and Bi's in Bi₂Se₃ by over half.", "The gradients are those of the magnetic state, whose order, uneven filling of the orbitals or slight distortion can give a site a gradient or an asymmetry that the structure's symmetry forbids. Where it makes a site's atoms differ, the largest is given. An NQR line leaves out the hyperfine field of that order, which would split it.", "The remaining notes are on the crystal's structure and ground state.", "r²SCAN+rVV10 can choose the wrong magnetic order, or give one to a crystal that really has none."], "caution": "Some of these results are doubtful; see the notes after them.", "values": {"sites": {"Cs": {"Vzz_1e21_V_per_m2": 5.58, "asymmetry": 0.83, "isotope": "133Cs", "quadrupole_coupling_size_MHz": 0.463, "highest_NQR_line_MHz": 0.092}, "Pt": {"Vzz_1e21_V_per_m2": null}, "V": {"Vzz_1e21_V_per_m2": 3.08, "asymmetry": 0.59, "Vzz_axis": "along c", "isotope": "51V", "quadrupole_coupling_size_MHz": 3.87, "highest_NQR_line_MHz": 0.799}, "S": {"Vzz_1e21_V_per_m2": 9.03, "asymmetry": 0.47, "isotope": "33S", "quadrupole_coupling_size_MHz": 15.2, "highest_NQR_line_MHz": 7.85}}}, "structure": {"origin_choice": 2, "cell": {"a": 5.573, "b": 14.037, "c": 23.251}, "sites": [["Cs", "16g", 0.125, 0.125, 0.3007], ["Pt", "8a", 0.125, 0.125, 0.125], ["V", "8b", 0.125, 0.125, 0.625], ["S", "32h", 0.1003, 0.2796, 0.8235]], "relaxed_in": "r²SCAN+rVV10", "starting_structure": "a calculated one from the Alexandria database"}, "ground_state": {"method": "r²SCAN+rVV10", "program": "dft", "energy_above_hull_meV_per_atom": 101, "magnetic_order": "antiferromagnetic"}, "notes_on_the_results": {"notes": ["In 10²¹ V/m², Vzz comes out as +13.6 (asymmetry 0.03) at Pt. That isn't given as a value, since it's what is left of large parts that cancel, on which our codes have disagreed.", "By Löwdin's projections, V's d orbitals hold 3.82 electrons, and dxy + dx²−y² − (dxz + dyz)/2 − dz² is +0.09, with z along the axis of Vzz. These counts move charge from anions to cations, so they compare only between sites with like neighbours, and to about 0.03 electron. A positive imbalance makes Vzz more positive, but uneven p orbitals, which aren't counted, often outweigh it.", "Where the asymmetry is near 1, Vzz's sign and axis say little.", "The remaining notes are on the crystal's structure and ground state.", "In r²SCAN+rVV10, a gap as narrow as this crystal's is often half the real one, or less."]}, "run_times": {"this_property": ["r²SCAN+rVV10 single point with electric field gradients, 2 runs (16 atoms, spin-polarised): 2.1 min (225 k-points) and 4.5 min (540 k-points) on 16 vCPUs (Intel Xeon).", "r²SCAN+rVV10 single point (16 atoms, 225 k-points, spin-polarised): 60 s on 16 vCPUs (AMD EPYC).", "Together these used 2.0 vCPU-hours."]}}